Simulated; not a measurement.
{"formula": "GeSe", "space_group": "R-3m", "property": "electric field gradients and quadrupole couplings", "method": {"name": "r²SCAN+rVV10", "program": "dft", "known_error": "In our tests on 74 crystals, 83 quadrupole couplings of various elements lay typically 10% from the measured ones, and within 25% four times in five, though small ones can be far off."}, "notes": ["The gradients are for atoms at rest. Vzz is the tensor's principal value of largest size. A coupling is the size of eQVzz/h, for the isotope's tabulated quadrupole moment Q (Stone, IAEA, INDC(NDS)-0833, 2021)."], "caution": "Some of these results are doubtful; see the notes after them.", "structure": {"cell": {"a": 3.75, "c": 23.481}, "sites": [["Ge", "6c", 0, 0, 0.2079], ["Se", "6c", 0, 0, 0.4017]], "relaxed_in": "r²SCAN+rVV10", "starting_structure": "a calculated one from the Alexandria database"}, "values": {"sites": {"Ge": {"Vzz_1e21_V_per_m2": -6.1, "asymmetry": 0.0, "Vzz_axis": "along c", "isotope": "73Ge", "quadrupole_coupling_size_MHz": 28.9, "highest_NQR_line_MHz": 4.81}, "Se": {"Vzz_1e21_V_per_m2": -8.92, "asymmetry": 0.0}}}, "ground_state": {"method": "r²SCAN+rVV10", "program": "dft", "energy_above_hull_meV_per_atom": 0, "magnetic_order": "none"}, "notes_on_the_results": {"notes": ["By Löwdin's projections, Ge's p orbital along the axis of Vzz holds 0.82 electrons, and the two across it 0.70 each on average. These counts move charge from anions to cations, so they compare only between sites with like neighbours, and to about 0.03 electron. In our tests an imbalance of under 0.2 electron followed the gradient poorly.", "At Se, a coarser mesh of k-points may change the gradient by up to a quarter, or by 0.04 × 10²¹ V/m² where it is small.", "The remaining notes are on the crystal's structure and ground state.", "The ground state's bands, in r²SCAN+rVV10, touch or overlap only slightly, and that functional can close a real gap."]}, "run_times": {"this_property": ["r²SCAN+rVV10 single point with electric field gradients, 2 runs (4 atoms): 10 s (5,324 k-points) and 16 s (10,800 k-points) on 16 vCPUs (AMD EPYC).", "r²SCAN+rVV10 single point (4 atoms, 2,700 k-points): 23 s on 4 vCPUs (AMD EPYC).", "Together these used 8.5 vCPU-minutes."]}}